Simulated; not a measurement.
{"material": "In on InAlP₂(001)", "family": "semiconductors under one contact", "design": {"semiconductor": "InAlP2", "face": "(001)", "contact": "In"}, "name": "In on InAlP₂(001)", "semiconductor": "InAlP2", "semiconductor_face": "(001)", "contact": "In", "contact_structure": "body-centred tetragonal", "contact_space_group": "I4/mmm", "spin": "none, so any magnetic order is left out", "terminating_element": null, "segregated_element": null, "method": "Periodic cells of alternating semiconductor and contact, each with two interfaces and its own orientation of the contact, which takes the strain. The learned potential PET-MAD chose each cell's endings and arrangement. Our DFT code then relaxed all but the semiconductor's middle in r²SCAN (PAW, 480 eV). A barrier joins r²SCAN's Fermi level to the bulk's HSE06 band edges through the electrostatic potential in that middle, with spin–orbit coupling in the valence edge. It and the interface energy are means of the cell's two interfaces. The interface energy is against the bulk semiconductor and the strained contact, whose strain energy is the learned potential's, at the chemical potentials given, which are in the middle of any range that is left free, and against the pure element for any added atoms. That with no reservoir has each cell at the potentials that favour it least, of those that the two crystals allow with the difference between the two mixed elements held as given. A relaxation has settled once its forces are under 0.12 eV/Å and the next step promises under 0.03 eV, or once they are under 0.35 eV/Å and two steps have gained under 0.03 eV.", "check_against_measurements": {"summary": "The calculated electron barriers were compared with 84 published values, for cleanly laid metals and a few silicides on 16 semiconductors, and their difference between two semiconductors under one contact was 0.42 eV off (root mean square), or 0.38 eV without two partly finished cases. Diamond, SiC, GaN and ZnO were then set aside, as their barriers had been 0.6 to 1.2 eV off in separate checks of changing the contact, and on the other eleven it was 0.30 eV off, against 0.58 eV for predicting none, with barriers that were 0.16 eV too low on average, and nearly 0.4 eV on ZnS, ZnTe and CdTe. The difference between two contacts on one III–V crystal was worse than predicting none, and so was that between two nitrides or other such compounds on Si or Ge. On Ge, counting a later comparison, six of the seven contacts that were calculated under 0.35 eV measure 0.49 to 0.60. The ordered alloys, InAs, GaSb, AlSb, AlP, BP, BAs, BeTe, CdSe, the polar faces of CdS, compound contacts on any of these but Si and Ge, hole barriers, interface energies and the effect of changing the face are unchecked.", "properties": {"electron barrier": {"bar": "missed, with an error in a change of 0.42 eV, against a bar of 0.40 and 1.50 for predicting no change, once two partly finished cases are counted", "least_change_taken_as_resolved": "0.45 eV"}}, "failed": {"a barrier's change between two contacts on one III–V crystal": "an error in a change of 0.22 eV, against a bar of 0.40 and 0.17 for predicting no change", "a barrier's change between two nitrides or other such compounds on Si or Ge": "an error in a change of 0.36 eV, against a bar of 0.40 and 0.26 for predicting no change"}}, "notes": ["every interface is clean and at 0 K; the search lets the outer 3 to 4 Å of each crystal mix, which for a reactive metal can take up most or all of the contact, as that may be only 11 Å thick", "the search is short and can miss the lowest arrangement, and the barriers have no image lowering or band bending", "the k-mesh is shifted to leave out the zone's centre, so states at a band's very edge aren't sampled; a negative barrier means that the Fermi level lies in the band, and its size is rough", "VASP supplied the band edges' small steps from the k-mesh to the true extrema, and the spin–orbit shift", "the two mixed elements' chemical potentials differ as the energies of formation of InP and AlP do, or as nearly as the contact allows", "InAlP₂ is an ordered crystal, which stands for the alloy with equal parts"], "caution": "Some of these results are doubtful; see the notes after them.", "electron_barrier_eV": 1.23, "hole_barrier_eV": 1.0, "hse06_band_gap_eV": 2.23, "interface_energy_J_per_m2": 0.41, "interface_energy_with_no_reservoir_J_per_m2": 0.41, "values_are": "means over the cells", "cells_without_a_result": 0, "barrier_standard_error_eV": 0.07, "barrier_standard_error_is": "from the 0.14 eV by which such a contact's cells usually scatter", "chemical_potentials_against_the_elements_eV": {"In": 0.0, "Al": -0.74, "P": -0.73}, "cells": [{"contact_face": "(100)", "contact_strains_percent": [6.4, -6.8], "area_angstrom2": 64.4, "formula": "Al16In48P32", "electron_barrier_eV": 1.28, "hole_barrier_eV": 0.95, "interface_energy_J_per_m2": 0.37, "rough_electron_barriers_at_the_semiconductors_upper_and_lower_faces_from_the_field_in_its_middle_eV": [1.35, 1.22], "k_mesh": [6, 2, 1], "largest_force_eV_per_angstrom": 0.055, "relaxation_settled": true, "thickest_mixed_layer_angstrom": 0.0, "contact_atoms": 31, "contact_atoms_over_3.6_angstrom_from_the_semiconductors": 22, "structure_from_the_learned_potential": {"lattice_angstrom": [[4.012, 4.012, 0.0], [-8.024, 8.024, 0.0], [-2.419, 3.061, 36.808]], "species": ["In", "In", "In", "In", "In", "In", "In", "In", "In", "In", "In", "In", "In", "In", "In", "In", "P", "P", "P", "P", "Al", "Al", "Al", "Al", "P", "P", "P", "P", "In", "In", "In", "In", "P", "P", "P", "P", "Al", "Al", "Al", "Al", "P", "P", "P", "P", "In", "In", "In", "In", "P", "P", "P", "P", "Al", "Al", "Al", "Al", "P", "P", "P", "P", "In", "In", "In", "In", "P", "P", "P", "P", "Al", "Al", "Al", "Al", "P", "P", "P", "P", "In", "In", "In", "In", "In", "In", "In", "In", "In", "In", "In", "In", "In", "In", "In", "In", "In", "In", "In", "In"], "cartesian_positions_angstrom": [[-3.318, 6.626, -16.129], [-1.632, 4.318, -14.88], [1.577, 3.734, -15.137], [-6.444, 7.255, -15.092], [-0.252, 1.646, -13.396], [0.275, 6.464, -13.275], [-4.483, 9.732, -13.306], [-3.892, 6.145, -13.222], [-5.977, 4.198, -12.266], [1.593, 3.921, -11.968], [-6.395, 7.778, -11.9], [-1.538, 4.195, -11.809], [-6.017, 9.936, -9.898], [-1.996, 1.982, -9.914], [-2.009, 9.765, -9.78], [-1.982, 6.381, -9.881], [-4.043, 10.017, -8.276], [0.021, 6.052, -8.302], [-3.976, 6.036, -8.299], [-0.003, 1.998, -8.3], [0.0, 4.025, -7.018], [-4.022, 12.043, -6.99], [-4.028, 8.022, -6.972], [-3.973, 4.027, -6.991], [-1.993, 8.025, -5.707], [-6.032, 8.018, -5.688], [1.996, 4.011, -5.702], [-1.983, 4.014, -5.691], [-2.006, 6.018, -4.14], [-2.006, 10.03, -4.14], [2.006, 2.006, -4.14], [2.006, 6.018, -4.14], [0.0, 6.018, -2.588], [-4.012, 6.018, -2.588], [-4.012, 10.03, -2.588], [0.0, 2.006, -2.588], [0.0, 8.024, -1.294], [-4.012, 8.024, -1.294], [0.0, 0.0, -1.294], [0.0, 4.012, -1.294], [-2.006, 8.024, 0.0], [-6.018, 8.024, 0.0], [2.006, 4.012, 0.0], [-2.006, 4.012, 0.0], [-2.006, 6.018, 1.552], [-2.006, 10.03, 1.552], [2.006, 2.006, 1.552], [2.006, 6.018, 1.552], [0.0, 6.018, 3.104], [-4.012, 6.018, 3.104], [-4.012, 10.03, 3.104], [0.0, 2.006, 3.104], [0.0, 8.024, 4.398], [-4.012, 8.024, 4.398], [0.0, 0.0, 4.398], [0.0, 4.012, 4.398], [-2.005, 8.018, 5.696], [-6.018, 8.023, 5.692], [2.006, 4.004, 5.688], [-2.007, 3.999, 5.692], [1.997, 2.005, 7.252], [-2.004, 10.031, 7.25], [-2.001, 1.994, 7.249], [-2.016, 6.007, 7.247], [-4.014, 6.015, 8.811], [-0.005, 1.994, 8.818], [-4.016, 10.045, 8.795], [-0.001, 5.972, 8.792], [-4.014, 8.05, 10.094], [-4.017, 3.97, 10.063], [4.016, 4.005, 10.13], [0.004, 3.989, 10.131], [-1.991, 8.008, 11.366], [-6.006, 8.025, 11.411], [-2.041, 3.969, 11.392], [2.01, 3.983, 11.439], [-1.674, 10.004, 12.934], [-2.342, 5.996, 12.908], [-5.988, 10.002, 13.049], [-2.119, 1.994, 13.014], [-3.991, 6.726, 15.295], [-0.079, 2.143, 14.995], [-0.278, 5.93, 14.987], [-3.775, 9.613, 14.91], [0.944, 4.051, 17.012], [-4.032, 11.866, 16.782], [-2.689, 4.212, 16.328], [-5.864, 5.303, 17.308], [2.504, 1.226, 17.614], [-3.696, 7.079, 18.786], [-1.274, 2.404, 18.392], [-0.7, 6.484, 18.131], [4.05, 3.883, 19.802], [-6.156, 5.512, 20.425], [0.773, 4.489, 20.24], [-2.775, 4.52, 20.198]]}, "structure_relaxed_in_r2scan": {"lattice_angstrom": [[4.012, 4.012, 0.0], [-8.024, 8.024, 0.0], [-2.276, 3.172, 37.232]], "species": ["In", "In", "In", "In", "In", "In", "In", "In", "In", "In", "In", "In", "In", "In", "In", "In", "P", "P", "P", "P", "Al", "Al", "Al", "Al", "P", "P", "P", "P", "In", "In", "In", "In", "P", "P", "P", "P", "Al", "Al", "Al", "Al", "P", "P", "P", "P", "In", "In", "In", "In", "P", "P", "P", "P", "Al", "Al", "Al", "Al", "P", "P", "P", "P", "In", "In", "In", "In", "P", "P", "P", "P", "Al", "Al", "Al", "Al", "P", "P", "P", "P", "In", "In", "In", "In", "In", "In", "In", "In", "In", "In", "In", "In", "In", "In", "In", "In", "In", "In", "In", "In"], "cartesian_positions_angstrom": [[-3.621, 6.594, -16.31], [-1.758, 4.399, -15.012], [1.554, 3.667, -15.29], [-6.616, 7.061, -15.316], [-0.238, 1.755, -13.606], [0.332, 6.361, -13.391], [-4.442, 9.592, -13.424], [-3.854, 6.248, -13.334], [-5.808, 4.15, -12.128], [1.798, 3.916, -12.009], [-6.53, 7.942, -11.916], [-1.348, 4.108, -11.861], [-6.033, 9.984, -9.824], [-1.973, 2.011, -9.884], [-2.028, 9.942, -9.82], [-1.963, 6.209, -9.873], [-4.027, 10.016, -8.257], [0.034, 6.034, -8.282], [-3.989, 6.032, -8.309], [-0.004, 2.004, -8.245], [0.003, 4.026, -6.981], [-4.013, 12.033, -6.966], [-4.013, 8.013, -6.97], [-3.985, 4.024, -6.991], [-1.992, 8.026, -5.7], [-6.016, 8.018, -5.684], [2.004, 4.012, -5.686], [-1.996, 4.019, -5.686], [-2.006, 6.018, -4.14], [-2.006, 10.03, -4.14], [2.006, 2.006, -4.14], [2.006, 6.018, -4.14], [0.0, 6.018, -2.588], [-4.012, 6.018, -2.588], [-4.012, 10.03, -2.588], [0.0, 2.006, -2.588], [0.0, 8.024, -1.294], [-4.012, 8.024, -1.294], [0.0, 0.0, -1.294], [0.0, 4.012, -1.294], [-2.006, 8.024, 0.0], [-6.018, 8.024, 0.0], [2.006, 4.012, 0.0], [-2.006, 4.012, 0.0], [-2.006, 6.018, 1.552], [-2.006, 10.03, 1.552], [2.006, 2.006, 1.552], [2.006, 6.018, 1.552], [0.0, 6.018, 3.104], [-4.012, 6.018, 3.104], [-4.012, 10.03, 3.104], [0.0, 2.006, 3.104], [0.0, 8.024, 4.398], [-4.012, 8.024, 4.398], [0.0, 0.0, 4.398], [0.0, 4.012, 4.398], [-2.006, 8.018, 5.689], [-6.018, 8.022, 5.688], [2.005, 4.004, 5.684], [-2.008, 4.0, 5.688], [1.997, 2.003, 7.238], [-2.01, 10.027, 7.235], [-2.004, 1.99, 7.237], [-2.014, 6.006, 7.232], [-4.017, 6.013, 8.78], [-0.004, 1.984, 8.792], [-4.02, 10.038, 8.776], [-0.004, 5.969, 8.772], [-4.034, 8.037, 10.06], [-4.022, 3.972, 10.026], [4.014, 4.0, 10.1], [-0.003, 3.976, 10.094], [-2.005, 8.015, 11.31], [-6.013, 8.02, 11.391], [-2.044, 3.956, 11.351], [2.005, 3.963, 11.4], [-1.754, 9.984, 12.909], [-2.235, 5.998, 12.842], [-5.905, 10.005, 13.023], [-2.097, 1.965, 12.954], [-3.954, 6.611, 15.175], [-0.049, 2.064, 14.961], [-0.242, 5.997, 14.976], [-3.792, 9.51, 15.008], [0.761, 4.003, 17.058], [-4.136, 11.841, 16.798], [-2.62, 4.249, 16.384], [-5.769, 5.608, 17.464], [2.502, 1.138, 17.838], [-3.491, 7.217, 19.082], [-1.381, 2.378, 18.57], [-0.628, 6.716, 18.183], [3.999, 3.801, 19.811], [-6.039, 5.653, 20.693], [0.606, 4.53, 20.261], [-2.79, 4.599, 20.41]]}}, {"contact_face": "(101)", "contact_strains_percent": [6.4, -2.2], "area_angstrom2": 80.5, "formula": "Al20In68P40", "electron_barrier_eV": 1.23, "hole_barrier_eV": 1.0, "interface_energy_J_per_m2": 0.41, "k_mesh": [4, 4, 1], "largest_force_eV_per_angstrom": 0.06, "relaxation_settled": true, "thickest_mixed_layer_angstrom": 0.0, "contact_atoms": 44, "contact_atoms_over_3.6_angstrom_from_the_semiconductors": 32, "structure_from_the_learned_potential": {"lattice_angstrom": [[4.012, 8.024, 0.0], [-8.024, 4.012, 0.0], [-1.812, 3.336, 39.595]], "species": ["In", "In", "In", "In", "In", "In", "In", "In", "In", "In", "In", "In", "In", "In", "In", "In", "In", "In", "In", "P", "P", "P", "P", "P", "Al", "Al", "Al", "Al", "Al", "P", "P", "P", "P", "P", "In", "In", "In", "In", "In", "P", "P", "P", "P", "P", "Al", "Al", "Al", "Al", "Al", "P", "P", "P", "P", "P", "In", "In", "In", "In", "In", "P", "P", "P", "P", "P", "Al", "Al", "Al", "Al", "Al", "P", "P", "P", "P", "P", "In", "In", "In", "In", "In", "P", "P", "P", "P", "P", "Al", "Al", "Al", "Al", "Al", "P", "P", "P", "P", "P", "In", "In", "In", "In", "In", "In", "In", "In", "In", "In", "In", "In", "In", "In", "In", "In", "In", "In", "In", "In", "In", "In", "In", "In", "In", "In", "In", "In", "In", "In", "In", "In", "In", "In"], "cartesian_positions_angstrom": [[1.142, 2.868, -14.558], [-5.414, 4.22, -14.956], [3.671, 7.118, -13.823], [-0.91, 9.008, -14.645], [-1.68, 1.761, -14.687], [-2.586, 5.425, -14.404], [-3.891, 8.106, -13.794], [0.529, 6.127, -14.143], [1.493, 8.028, -11.915], [-1.566, 7.829, -11.916], [-1.008, 4.297, -11.99], [-6.077, 8.069, -11.869], [-6.275, 3.913, -11.943], [-3.59, 2.936, -12.602], [-6.039, 5.952, -9.944], [-2.007, 2.133, -9.926], [-1.984, 5.901, -9.784], [-2.009, 9.898, -9.9], [2.011, 6.075, -9.832], [-4.048, 6.011, -8.322], [-4.012, 2.028, -8.31], [0.001, 2.017, -8.323], [0.024, 6.039, -8.229], [-3.994, 10.032, -8.29], [-4.016, 8.024, -7.002], [0.009, 4.011, -6.984], [0.013, 8.058, -6.977], [-4.024, 4.017, -6.995], [0.004, 0.015, -7.005], [-6.022, 4.016, -5.696], [2.014, 4.001, -5.692], [2.022, 8.027, -5.691], [-2.007, 4.011, -5.701], [-2.01, 8.027, -5.702], [-2.006, 10.03, -4.14], [-6.018, 6.018, -4.14], [2.006, 6.018, -4.14], [-2.006, 2.006, -4.14], [-2.006, 6.018, -4.14], [0.0, 10.03, -2.588], [-4.012, 6.018, -2.588], [-4.012, 10.03, -2.588], [0.0, 2.006, -2.588], [0.0, 6.018, -2.588], [-4.012, 4.012, -1.294], [-4.012, 8.024, -1.294], [0.0, 0.0, -1.294], [0.0, 4.012, -1.294], [0.0, 8.024, -1.294], [-6.018, 4.012, 0.0], [2.006, 4.012, 0.0], [2.006, 8.024, 0.0], [-2.006, 4.012, 0.0], [-2.006, 8.024, 0.0], [-2.006, 10.03, 1.552], [-6.018, 6.018, 1.552], [2.006, 6.018, 1.552], [-2.006, 2.006, 1.552], [-2.006, 6.018, 1.552], [0.0, 10.03, 3.104], [-4.012, 6.018, 3.104], [-4.012, 10.03, 3.104], [0.0, 2.006, 3.104], [0.0, 6.018, 3.104], [-4.012, 4.012, 4.398], [-4.012, 8.024, 4.398], [0.0, 0.0, 4.398], [0.0, 4.012, 4.398], [0.0, 8.024, 4.398], [-6.018, 3.998, 5.692], [2.007, 4.008, 5.692], [2.005, 8.017, 5.693], [-2.005, 4.005, 5.69], [-2.006, 8.019, 5.694], [-2.002, 6.01, 7.247], [2.007, 6.013, 7.251], [-6.028, 6.01, 7.24], [-2.019, 2.002, 7.249], [-2.006, 10.02, 7.257], [-4.017, 5.982, 8.784], [0.002, 6.014, 8.808], [-0.01, 2.011, 8.797], [-4.012, 10.024, 8.81], [-0.002, 10.011, 8.822], [-0.012, 4.012, 10.11], [-4.01, 7.985, 10.071], [0.014, 8.006, 10.128], [-4.019, 3.996, 10.118], [-4.025, 12.047, 10.098], [2.019, 3.978, 11.361], [-2.021, 3.987, 11.413], [-2.014, 7.981, 11.381], [-6.047, 4.023, 11.415], [2.027, 8.02, 11.444], [-6.056, 6.03, 13.011], [2.261, 5.965, 12.947], [-2.011, 5.997, 12.999], [-2.055, 2.002, 13.046], [-2.165, 9.999, 12.918], [-4.015, 6.351, 15.045], [0.151, 5.636, 14.862], [-3.918, 9.324, 15.142], [-0.026, 2.68, 15.036], [-4.212, 2.045, 14.986], [-3.898, 4.078, 17.006], [-0.098, 7.878, 16.818], [-2.781, 11.074, 17.298], [-1.33, 1.183, 17.22], [2.149, 5.832, 17.394], [-6.157, 6.327, 17.367], [-2.926, 7.479, 17.734], [-1.047, 4.768, 17.483], [-2.03, 9.729, 19.995], [-2.251, 5.746, 20.494], [-2.957, 2.528, 19.635], [3.382, 7.803, 19.862], [-4.951, 8.373, 19.894], [-5.225, 4.882, 19.944], [0.264, 7.507, 19.802], [0.127, 3.3, 19.818], [-1.61, 7.977, 22.657], [-1.835, 3.499, 22.645], [1.501, 8.526, 23.086], [-4.133, 10.253, 22.541], [-4.59, 6.809, 22.588], [-4.93, 3.132, 22.675], [0.816, 5.483, 22.108], [0.544, 1.45, 22.23]]}, "structure_relaxed_in_r2scan": {"lattice_angstrom": [[4.012, 8.024, 0.0], [-8.024, 4.012, 0.0], [-1.722, 3.254, 39.853]], "species": ["In", "In", "In", "In", "In", "In", "In", "In", "In", "In", "In", "In", "In", "In", "In", "In", "In", "In", "In", "P", "P", "P", "P", "P", "Al", "Al", "Al", "Al", "Al", "P", "P", "P", "P", "P", "In", "In", "In", "In", "In", "P", "P", "P", "P", "P", "Al", "Al", "Al", "Al", "Al", "P", "P", "P", "P", "P", "In", "In", "In", "In", "In", "P", "P", "P", "P", "P", "Al", "Al", "Al", "Al", "Al", "P", "P", "P", "P", "P", "In", "In", "In", "In", "In", "P", "P", "P", "P", "P", "Al", "Al", "Al", "Al", "Al", "P", "P", "P", "P", "P", "In", "In", "In", "In", "In", "In", "In", "In", "In", "In", "In", "In", "In", "In", "In", "In", "In", "In", "In", "In", "In", "In", "In", "In", "In", "In", "In", "In", "In", "In", "In", "In", "In", "In"], "cartesian_positions_angstrom": [[1.281, 2.912, -14.7], [-5.462, 4.148, -15.04], [3.681, 7.206, -13.987], [-0.904, 9.003, -14.892], [-1.687, 1.926, -14.746], [-2.682, 5.508, -14.415], [-3.921, 8.212, -13.822], [0.432, 6.149, -14.087], [1.619, 7.94, -11.884], [-1.497, 7.968, -11.999], [-1.153, 4.227, -12.006], [-6.193, 8.035, -11.932], [-6.402, 3.996, -11.943], [-3.739, 2.761, -12.635], [-6.026, 5.994, -9.886], [-1.957, 2.08, -9.928], [-1.972, 6.004, -9.852], [-2.002, 9.998, -9.867], [2.017, 5.983, -9.798], [-4.008, 6.01, -8.32], [-3.977, 2.011, -8.318], [0.009, 2.003, -8.282], [0.006, 6.013, -8.23], [-3.991, 10.004, -8.263], [-4.002, 8.0, -6.98], [0.002, 3.999, -6.966], [0.02, 8.039, -6.986], [-4.007, 4.003, -7.004], [0.008, -0.003, -6.986], [-6.007, 4.013, -5.698], [2.014, 4.005, -5.688], [2.019, 8.024, -5.688], [-2.013, 4.009, -5.689], [-1.992, 8.023, -5.694], [-2.006, 10.03, -4.14], [-6.018, 6.018, -4.14], [2.006, 6.018, -4.14], [-2.006, 2.006, -4.14], [-2.006, 6.018, -4.14], [0.0, 10.03, -2.588], [-4.012, 6.018, -2.588], [-4.012, 10.03, -2.588], [0.0, 2.006, -2.588], [0.0, 6.018, -2.588], [-4.012, 4.012, -1.294], [-4.012, 8.024, -1.294], [0.0, 0.0, -1.294], [0.0, 4.012, -1.294], [0.0, 8.024, -1.294], [-6.018, 4.012, 0.0], [2.006, 4.012, 0.0], [2.006, 8.024, 0.0], [-2.006, 4.012, 0.0], [-2.006, 8.024, 0.0], [-2.006, 10.03, 1.552], [-6.018, 6.018, 1.552], [2.006, 6.018, 1.552], [-2.006, 2.006, 1.552], [-2.006, 6.018, 1.552], [0.0, 10.03, 3.104], [-4.012, 6.018, 3.104], [-4.012, 10.03, 3.104], [0.0, 2.006, 3.104], [0.0, 6.018, 3.104], [-4.012, 4.012, 4.398], [-4.012, 8.024, 4.398], [0.0, 0.0, 4.398], [0.0, 4.012, 4.398], [0.0, 8.024, 4.398], [-6.017, 4.012, 5.688], [2.006, 4.019, 5.689], [2.005, 8.031, 5.69], [-2.005, 4.014, 5.689], [-2.006, 8.025, 5.69], [-2.003, 6.018, 7.238], [2.01, 6.026, 7.237], [-6.021, 6.022, 7.23], [-2.012, 2.012, 7.243], [-2.002, 10.031, 7.239], [-4.016, 6.004, 8.774], [0.004, 6.037, 8.785], [-0.0, 2.024, 8.78], [-4.007, 10.039, 8.783], [-0.002, 10.031, 8.801], [-0.004, 4.034, 10.073], [-4.005, 8.014, 10.051], [0.004, 8.028, 10.1], [-4.023, 4.014, 10.093], [-4.01, 12.055, 10.067], [2.02, 4.01, 11.335], [-2.012, 4.032, 11.367], [-2.018, 8.026, 11.369], [-6.044, 4.014, 11.401], [2.033, 8.04, 11.389], [-6.04, 6.039, 12.945], [2.206, 6.01, 12.909], [-2.01, 6.032, 12.964], [-1.992, 2.031, 12.953], [-2.129, 10.021, 12.964], [-4.046, 6.344, 15.046], [0.131, 5.747, 14.902], [-4.019, 9.369, 15.151], [0.011, 2.752, 14.99], [-4.056, 2.056, 14.957], [-4.025, 4.087, 17.04], [-0.087, 7.906, 16.936], [-2.866, 11.027, 17.354], [-1.313, 1.096, 17.032], [2.036, 5.676, 17.516], [-6.197, 6.296, 17.39], [-2.976, 7.593, 17.687], [-1.09, 4.615, 17.438], [-2.052, 9.821, 20.124], [-2.155, 5.772, 20.598], [-2.873, 2.582, 19.586], [3.323, 7.794, 19.822], [-4.817, 8.316, 20.074], [-5.106, 4.928, 20.005], [0.225, 7.652, 19.96], [0.212, 3.258, 19.852], [-1.742, 7.932, 22.925], [-1.796, 3.517, 22.818], [1.459, 8.448, 23.218], [-4.194, 10.236, 22.729], [-4.695, 6.693, 22.768], [-4.827, 2.99, 22.78], [0.825, 5.386, 22.153], [0.479, 1.333, 22.237]]}}, {"contact_face": "(101)", "contact_strains_percent": [2.6, -2.6], "area_angstrom2": 48.3, "formula": "Al12In41P24", "electron_barrier_eV": 1.22, "hole_barrier_eV": 1.01, "interface_energy_J_per_m2": 0.42, "k_mesh": [6, 4, 1], "largest_force_eV_per_angstrom": 0.039, "relaxation_settled": true, "thickest_mixed_layer_angstrom": 0.0, "contact_atoms": 28, "contact_atoms_over_3.6_angstrom_from_the_semiconductors": 20, "structure_from_the_learned_potential": {"lattice_angstrom": [[4.012, 4.012, 0.0], [-8.024, 4.012, 0.0], [4.413, 0.914, 39.662]], "species": ["In", "In", "In", "In", "In", "In", "In", "In", "In", "In", "In", "P", "P", "P", "Al", "Al", "Al", "P", "P", "P", "In", "In", "In", "P", "P", "P", "Al", "Al", "Al", "P", "P", "P", "In", "In", "In", "P", "P", "P", "Al", "Al", "Al", "P", "P", "P", "In", "In", "In", "P", "P", "P", "Al", "Al", "Al", "P", "P", "P", "In", "In", "In", "In", "In", "In", "In", "In", "In", "In", "In", "In", "In", "In", "In", "In", "In", "In", "In", "In", "In"], "cartesian_positions_angstrom": [[-3.472, 2.91, -14.303], [-0.353, 3.907, -14.175], [-0.933, 0.782, -14.361], [-5.963, 5.682, -14.269], [-2.83, 6.314, -14.143], [1.614, 3.959, -11.921], [-5.307, 3.926, -11.965], [-2.219, 4.153, -11.815], [-6.009, 5.922, -9.918], [-2.006, 1.999, -9.921], [-1.999, 6.166, -9.787], [-0.0, 1.986, -8.33], [-4.036, 6.043, -8.284], [-3.975, 2.015, -8.276], [0.006, 4.002, -7.013], [-3.996, 4.022, -6.984], [3.998, 4.028, -6.983], [-6.015, 4.014, -5.701], [1.997, 4.012, -5.693], [-1.99, 4.011, -5.698], [-2.006, 6.018, -4.14], [-6.018, 6.018, -4.14], [-2.006, 2.006, -4.14], [0.0, 6.018, -2.588], [-4.012, 6.018, -2.588], [0.0, 2.006, -2.588], [-4.012, 4.012, -1.294], [0.0, 0.0, -1.294], [0.0, 4.012, -1.294], [-6.018, 4.012, 0.0], [2.006, 4.012, 0.0], [-2.006, 4.012, 0.0], [-2.006, 6.018, 1.552], [-6.018, 6.018, 1.552], [-2.006, 2.006, 1.552], [0.0, 6.018, 3.104], [-4.012, 6.018, 3.104], [0.0, 2.006, 3.104], [-4.012, 4.012, 4.398], [0.0, 0.0, 4.398], [0.0, 4.012, 4.398], [-6.016, 4.007, 5.692], [2.005, 4.008, 5.69], [-2.005, 4.003, 5.694], [-2.005, 6.012, 7.241], [2.002, 2.006, 7.243], [-2.013, 1.996, 7.251], [-4.011, 6.018, 8.792], [-0.001, 1.982, 8.801], [-0.006, 6.01, 8.808], [-4.021, 4.021, 10.09], [-0.006, 3.987, 10.09], [-8.008, 3.996, 10.115], [2.002, 3.963, 11.374], [-2.026, 4.022, 11.388], [-5.994, 3.997, 11.429], [-2.159, 1.982, 12.895], [-6.015, 6.006, 13.022], [-1.91, 5.996, 13.025], [-0.148, 2.141, 14.929], [-3.966, 6.401, 15.022], [0.077, 5.271, 15.07], [-2.314, 2.802, 17.254], [0.117, 0.316, 17.31], [-4.78, 4.912, 17.446], [-1.669, 5.934, 17.402], [1.09, 3.458, 17.39], [-4.033, 3.202, 20.107], [-0.78, 4.067, 19.958], [1.551, 1.65, 20.058], [-3.286, 6.442, 20.06], [2.397, 4.956, 19.943], [0.384, 5.592, 22.834], [-0.465, 2.395, 22.782], [-6.019, 4.07, 22.718], [-2.745, 4.8, 22.724], [2.805, 3.254, 22.637]]}, "structure_relaxed_in_r2scan": {"lattice_angstrom": [[4.012, 4.012, 0.0], [-8.024, 4.012, 0.0], [4.371, 1.566, 39.928]], "species": ["In", "In", "In", "In", "In", "In", "In", "In", "In", "In", "In", "P", "P", "P", "Al", "Al", "Al", "P", "P", "P", "In", "In", "In", "P", "P", "P", "Al", "Al", "Al", "P", "P", "P", "In", "In", "In", "P", "P", "P", "Al", "Al", "Al", "P", "P", "P", "In", "In", "In", "P", "P", "P", "Al", "Al", "Al", "P", "P", "P", "In", "In", "In", "In", "In", "In", "In", "In", "In", "In", "In", "In", "In", "In", "In", "In", "In", "In", "In", "In", "In"], "cartesian_positions_angstrom": [[-3.555, 2.9, -14.277], [-0.426, 3.918, -14.403], [-0.936, 0.797, -14.341], [-6.031, 5.749, -14.207], [-2.929, 6.359, -14.074], [1.299, 4.024, -11.936], [-5.201, 4.016, -11.944], [-2.052, 4.119, -11.863], [-6.007, 6.001, -9.925], [-2.004, 1.978, -9.883], [-1.973, 6.174, -9.822], [0.016, 1.987, -8.314], [-4.014, 6.049, -8.3], [-3.981, 2.017, -8.255], [0.009, 4.003, -6.999], [-3.991, 4.031, -6.986], [4.016, 4.022, -6.98], [-6.006, 4.017, -5.694], [2.008, 4.01, -5.69], [-1.99, 4.013, -5.692], [-2.006, 6.018, -4.14], [-6.018, 6.018, -4.14], [-2.006, 2.006, -4.14], [0.0, 6.018, -2.588], [-4.012, 6.018, -2.588], [0.0, 2.006, -2.588], [-4.012, 4.012, -1.294], [0.0, 0.0, -1.294], [0.0, 4.012, -1.294], [-6.018, 4.012, 0.0], [2.006, 4.012, 0.0], [-2.006, 4.012, 0.0], [-2.006, 6.018, 1.552], [-6.018, 6.018, 1.552], [-2.006, 2.006, 1.552], [0.0, 6.018, 3.104], [-4.012, 6.018, 3.104], [0.0, 2.006, 3.104], [-4.012, 4.012, 4.398], [0.0, 0.0, 4.398], [0.0, 4.012, 4.398], [-6.02, 4.008, 5.693], [2.003, 4.006, 5.691], [-2.008, 3.999, 5.694], [-2.015, 6.009, 7.235], [1.996, 2.003, 7.243], [-2.021, 1.992, 7.248], [-4.018, 6.006, 8.787], [-0.012, 1.985, 8.794], [-0.02, 5.999, 8.798], [-4.031, 4.002, 10.08], [-0.031, 3.985, 10.09], [-8.025, 3.992, 10.091], [1.988, 3.976, 11.351], [-2.049, 4.006, 11.401], [-6.014, 3.989, 11.407], [-2.126, 1.965, 12.925], [-6.014, 6.009, 12.968], [-2.0, 6.004, 13.015], [-0.093, 2.03, 14.961], [-4.04, 6.554, 15.047], [-0.001, 5.164, 15.01], [-2.265, 2.727, 17.234], [0.215, 0.316, 17.406], [-4.691, 4.841, 17.456], [-1.65, 5.9, 17.362], [1.141, 3.477, 17.372], [-4.051, 3.237, 20.208], [-0.822, 4.08, 19.892], [1.575, 1.65, 20.089], [-3.243, 6.446, 20.155], [2.358, 4.941, 20.029], [0.486, 5.612, 22.878], [-0.386, 2.426, 22.652], [-5.979, 3.992, 22.786], [-2.662, 4.784, 22.849], [2.819, 3.232, 22.693]]}}, {"contact_face": "(101)", "contact_strains_percent": [5.0, -4.8], "area_angstrom2": 48.3, "formula": "Al12In41P24", "electron_barrier_eV": 1.2, "hole_barrier_eV": 1.03, "interface_energy_J_per_m2": 0.42, "k_mesh": [6, 4, 1], "largest_force_eV_per_angstrom": 0.074, "relaxation_settled": true, "thickest_mixed_layer_angstrom": 0.0, "contact_atoms": 27, "contact_atoms_over_3.6_angstrom_from_the_semiconductors": 20, "structure_from_the_learned_potential": {"lattice_angstrom": [[4.012, 4.012, 0.0], [-8.024, 4.012, 0.0], [-4.317, 2.976, 39.715]], "species": ["In", "In", "In", "In", "In", "In", "In", "In", "In", "In", "In", "P", "P", "P", "Al", "Al", "Al", "P", "P", "P", "In", "In", "In", "P", "P", "P", "Al", "Al", "Al", "P", "P", "P", "In", "In", "In", "P", "P", "P", "Al", "Al", "Al", "P", "P", "P", "In", "In", "In", "P", "P", "P", "Al", "Al", "Al", "P", "P", "P", "In", "In", "In", "In", "In", "In", "In", "In", "In", "In", "In", "In", "In", "In", "In", "In", "In", "In", "In", "In", "In"], "cartesian_positions_angstrom": [[-3.366, 6.898, -14.389], [-1.681, 1.767, -14.279], [-0.693, 4.91, -14.361], [-4.296, 3.972, -13.998], [1.412, 2.317, -14.106], [-2.16, 3.965, -11.96], [2.682, 3.996, -11.934], [-6.367, 4.08, -11.812], [-2.0, 1.954, -9.89], [-2.0, 5.992, -9.906], [2.003, 2.111, -9.837], [-0.001, 6.01, -8.315], [-0.009, 2.031, -8.28], [-3.993, 6.018, -8.29], [-4.011, 4.011, -7.004], [-8.01, 4.018, -6.993], [-0.006, 4.026, -6.982], [-6.008, 4.01, -5.697], [2.012, 4.014, -5.7], [-2.012, 4.012, -5.695], [-2.006, 6.018, -4.14], [-6.018, 6.018, -4.14], [-2.006, 2.006, -4.14], [0.0, 6.018, -2.588], [-4.012, 6.018, -2.588], [0.0, 2.006, -2.588], [-4.012, 4.012, -1.294], [0.0, 0.0, -1.294], [0.0, 4.012, -1.294], [-6.018, 4.012, 0.0], [2.006, 4.012, 0.0], [-2.006, 4.012, 0.0], [-2.006, 6.018, 1.552], [-6.018, 6.018, 1.552], [-2.006, 2.006, 1.552], [0.0, 6.018, 3.104], [-4.012, 6.018, 3.104], [0.0, 2.006, 3.104], [-4.012, 4.012, 4.398], [0.0, 0.0, 4.398], [0.0, 4.012, 4.398], [-6.016, 4.004, 5.692], [2.005, 4.003, 5.693], [-2.006, 4.009, 5.695], [-2.014, 2.0, 7.243], [2.002, 1.995, 7.247], [-2.004, 6.016, 7.253], [-0.007, 1.984, 8.798], [-4.015, 6.017, 8.804], [0.003, 6.005, 8.811], [0.004, 3.983, 10.094], [-4.008, 4.013, 10.095], [3.994, 4.003, 10.116], [-6.019, 4.019, 11.381], [-1.991, 3.972, 11.397], [1.981, 3.992, 11.432], [-1.874, 6.004, 12.918], [1.993, 1.982, 13.021], [-2.102, 1.988, 13.026], [-3.903, 5.811, 14.942], [-0.058, 1.592, 15.025], [-4.087, 2.708, 15.069], [-1.697, 5.211, 17.257], [0.811, 3.096, 17.421], [-2.342, 2.086, 17.399], [-4.094, 7.685, 17.303], [-5.061, 4.522, 17.451], [-3.307, 3.995, 20.006], [-6.56, 3.172, 20.012], [-5.693, 6.427, 20.086], [-0.864, 1.64, 20.063], [-0.155, 4.863, 20.065], [-4.807, 2.9, 22.717], [-3.948, 6.036, 22.781], [-7.233, 5.272, 22.72], [1.605, 4.403, 22.641], [-1.6, 3.628, 22.867]]}, "structure_relaxed_in_r2scan": {"lattice_angstrom": [[4.012, 4.012, 0.0], [-8.024, 4.012, 0.0], [-4.558, 2.739, 40.004]], "species": ["In", "In", "In", "In", "In", "In", "In", "In", "In", "In", "In", "P", "P", "P", "Al", "Al", "Al", "P", "P", "P", "In", "In", "In", "P", "P", "P", "Al", "Al", "Al", "P", "P", "P", "In", "In", "In", "P", "P", "P", "Al", "Al", "Al", "P", "P", "P", "In", "In", "In", "P", "P", "P", "Al", "Al", "Al", "P", "P", "P", "In", "In", "In", "In", "In", "In", "In", "In", "In", "In", "In", "In", "In", "In", "In", "In", "In", "In", "In", "In", "In"], "cartesian_positions_angstrom": [[-3.434, 6.91, -14.406], [-1.695, 1.804, -14.273], [-0.686, 4.907, -14.362], [-4.343, 3.94, -14.114], [1.357, 2.287, -14.231], [-2.282, 3.996, -11.968], [2.709, 3.964, -11.948], [-6.289, 4.047, -11.829], [-2.017, 1.971, -9.896], [-2.007, 5.99, -9.854], [2.015, 2.084, -9.823], [0.004, 5.996, -8.293], [-0.015, 2.017, -8.286], [-4.0, 6.009, -8.259], [-4.013, 3.998, -6.985], [-8.016, 4.015, -6.984], [-0.006, 4.008, -6.975], [-6.015, 4.01, -5.688], [2.008, 4.012, -5.692], [-2.011, 4.009, -5.686], [-2.006, 6.018, -4.14], [-6.018, 6.018, -4.14], [-2.006, 2.006, -4.14], [0.0, 6.018, -2.588], [-4.012, 6.018, -2.588], [0.0, 2.006, -2.588], [-4.012, 4.012, -1.294], [0.0, 0.0, -1.294], [0.0, 4.012, -1.294], [-6.018, 4.012, 0.0], [2.006, 4.012, 0.0], [-2.006, 4.012, 0.0], [-2.006, 6.018, 1.552], [-6.018, 6.018, 1.552], [-2.006, 2.006, 1.552], [0.0, 6.018, 3.104], [-4.012, 6.018, 3.104], [0.0, 2.006, 3.104], [-4.012, 4.012, 4.398], [0.0, 0.0, 4.398], [0.0, 4.012, 4.398], [-6.016, 4.008, 5.689], [2.006, 4.007, 5.691], [-2.006, 4.016, 5.692], [-2.006, 2.005, 7.23], [2.006, 1.998, 7.236], [-2.001, 6.021, 7.243], [-0.002, 2.002, 8.78], [-4.012, 6.022, 8.787], [0.009, 6.019, 8.79], [0.006, 4.005, 10.069], [-4.0, 4.019, 10.075], [3.998, 4.015, 10.08], [-6.018, 4.028, 11.34], [-1.983, 4.004, 11.375], [1.99, 4.018, 11.396], [-1.932, 6.04, 12.904], [2.004, 1.997, 12.945], [-2.009, 2.013, 12.985], [-3.934, 5.807, 14.938], [0.017, 1.612, 15.023], [-4.036, 2.738, 14.991], [-1.698, 5.253, 17.206], [0.795, 3.17, 17.467], [-2.322, 2.144, 17.333], [-4.111, 7.693, 17.278], [-5.093, 4.503, 17.391], [-3.356, 3.987, 19.968], [-6.592, 3.16, 20.049], [-5.748, 6.361, 20.146], [-0.919, 1.594, 20.086], [-0.211, 4.85, 20.103], [-4.75, 2.895, 22.87], [-3.885, 6.036, 22.828], [-7.186, 5.245, 22.884], [1.631, 4.401, 22.745], [-1.576, 3.567, 22.968]]}}], "notes_on_the_results": {"notes": ["in cell 1 the thin contact has sheared, changed its structure or lost its order, as most atoms in its middle have left its crystal's sites, and the interface energy includes what that gained", "the learned potential has this contact's own cell up to 4% from r²SCAN's, so its choice of cells, and the strain energy that the interface energy rests on, are less sure", "along (001) this ordered alloy is a stack of pure planes, and the search tried only three of each face's four endings, so which parent compound's layer meets the contact, and a surplus of up to a plane, may come from that limit or from only a slight preference"]}, "run_times": ["structure search with the learned potential PET-MAD, 6 runs (77 to 148 atoms): 369 to 586 s each on 16 vCPUs (AMD EPYC).", "r²SCAN relaxation in our DFT code, 4 runs (77 to 128 atoms): 101 to 155 s each on 16 vCPUs (AMD EPYC, Intel Xeon).", "r²SCAN single point in our DFT code (96 atoms): 177 s on 16 vCPUs (AMD EPYC).", "r²SCAN single point in our DFT code, 3 runs (77 to 128 atoms): 63 to 168 s each on 16 vCPUs (AMD EPYC, Intel Xeon)."]}